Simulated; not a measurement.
{"formula": "HfW2", "space_group": "Fd-3m", "property": "phonon-limited electrical resistivity", "method": {"name": "Harmonic phonons and their coupling to the electrons by linear response in r²SCAN, without spin–orbit coupling, and then the Boltzmann equation, whose result our own script scales to the converged plasma energy", "program": "dft", "known_error": "In our tests it gave 0.35 to 1.6 times the measured resistivities of 37 compounds, and typically 0.85 times."}, "notes": ["The mesh of phonons stands for a supercell 13 Å wide. The electrons' smearing of 0.4 eV, with which the phonons were calculated, can hide a weak charge-density wave. For the sums over the Fermi surface, the phonons and their coupling were interpolated onto a much denser mesh.", "The wire is a square one along an edge of the cubic cell, whose walls scatter every electron diffusely. Wires in other directions may differ: in our two tests on cubic metals, they gave up to 7% more in NiAl, and about twice as much in ReO₃.", "Spin–orbit coupling is left out, which may matter with W.", "In our tests on 20 superconductors, λ in r²SCAN was typically 1.5 times the value inferred from experiment."], "caution": "The crystal's structure or ground state is in some doubt; see the notes after the results.", "structure": {"origin_choice": 2, "cell": {"a": 7.587}, "sites": [["Hf", "8a", 0.125, 0.125, 0.125], ["W", "16d", 0.5, 0.5, 0.5]], "relaxed_in": "r²SCAN", "starting_structure": "a measured one from the Crystallography Open Database"}, "values": {"resistivity_300K_microohm_cm": 11, "resistivity_rise_300K_percent_per_K": 0.36, "resistivity_77K_microohm_cm": 1.6, "resistivity_of_8nm_wire_along_best_of_three_axes_300K_microohm_cm": 31, "current_weighted_mean_free_path_300K_nm": 18, "drude_lifetime_300K_fs": 22, "electronic_thermal_conductivity_by_wiedemann_franz_300K_W_per_m_K": 69, "plasma_energy_eV": 4.6, "root_mean_square_fermi_speed_1e6_m_per_s": 0.64, "states_of_both_spins_at_fermi_level_per_eV_per_atom": 0.36, "electron_phonon_coupling_lambda": 0.2, "transport_electron_phonon_coupling": 0.2, "phonon_energy_below_which_half_of_the_transport_coupling_lies_meV": 18, "phonon_energy_below_which_half_of_the_resistivity_at_77K_lies_meV": 18}, "ground_state": {"method": "r²SCAN", "program": "dft", "energy_above_hull_meV_per_atom": 0, "magnetic_order": "none"}, "notes_on_the_results": {"notes": ["In μΩ cm, the resistivity is 1207 times the transport coupling, λ_tr, over the square of the plasma energy in eV, times 0.96 for how fully 300 K excites the phonons, and times 0.99 for the rest: the current favours the states that scatter least, and the bands change within kT of the Fermi level. The rise with temperature and the value at 77 K are by Ziman's formula, which at 77 K lay 10 to 80% above the full Boltzmann equation in our tests.", "The mean free path isn't scaled to the converged plasma energy, and its convergence with the mesh for the Fermi surface wasn't checked. With an eighth of the points on the mesh for the Fermi surface, the resistivity comes out 2% lower, and the wire's differs by under 1%. The full mesh's density of states is within 3% of the converged one. The phonons' own mesh wasn't refined. At q = (0.5, 0.5, 0.5) in the reciprocal axes of the cell that is given, where a distortion would double the primitive cell, the phonons are merely interpolated, so an instability there could be missed.", "The remaining notes are on the crystal's structure and ground state.", "Only estimates put some other structures of this formula higher, so one may still be lower. They rest partly on a stored DFT result in the DFT code's r²SCAN, and partly on a structure that a learned potential relaxed, and DFT didn't."]}, "run_times": {"this_property": ["r²SCAN single point, 2 runs (6 atoms): 8 s (9×9×9 k-mesh) and 9 s (5×5×5 k-mesh) on 4 vCPUs (Intel Xeon).", "r²SCAN relaxation (6 atoms, 7×7×7 k-mesh, 2 steps): 6 s on 4 vCPUs (Intel Xeon 6975P-C).", "r²SCAN DFPT electron–phonon coupling with its ground state, Boltzmann resistivity and Eliashberg equations (6 atoms, 432 k-points, 16-point q-mesh, 8,192-point fine k- and q-mesh): 25 min on 16 vCPUs (AMD EPYC).", "Together these used 6.7 vCPU-hours."]}}